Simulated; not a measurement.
{"formula": "C18H15N3O4", "space_group": "P-1", "property": "Bader charges", "method": {"name": "r²SCAN+rVV10, with Bader's analysis of the density", "program": "our DFT code", "known_error": "In our tests on over 100 crystals, our DFT code's and VASP's mean charges of an element differed by 0.01 e in the median, and by about 0.3 e at most, in perchlorates, where our DFT code's match a calculation with all the electrons."}, "notes": ["Sites are numbered by element in the order of the structure's list, and are given only where an element's atoms differ by 0.05 e or more.", "A Bader charge is not an oxidation state: in a salt it's usually smaller, and in an alloy it also counts how the atoms share the space.", "Our own script averages the atoms' charges, and gives any maximum of the density on a bond between two like atoms of a non-metal or metalloid to those atoms.", "The remaining notes are on the crystal's structure and ground state.", "In a crystal of molecules, the gap in r²SCAN+rVV10 was typically 35 to 45% narrower than by G₀W₀ in our tests."], "structure": {"cell": {"a": 8.423, "b": 9.639, "c": 9.944, "alpha": 80.15, "beta": 68.23, "gamma": 81.57}, "sites": [["C", "2i", -0.0038, 0.2895, 0.3506], ["C", "2i", 0.1209, 0.6079, 0.7062], ["C", "2i", 0.1322, 0.614, 0.841], ["C", "2i", 0.1558, 0.0679, 0.3324], ["C", "2i", 0.1779, 0.6343, 0.2392], ["C", "2i", 0.1746, 0.092, 0.8437], ["C", "2i", 0.2196, 0.5045, 0.6199], ["C", "2i", 0.2382, 0.5114, 0.8925], ["C", "2i", 0.25, 0.5093, 0.0384], ["C", "2i", 0.23, 0.047, 0.961], ["C", "2i", 0.2367, 0.0203, 0.7222], ["C", "2i", 0.3303, 0.4068, 0.6697], ["C", "2i", 0.3363, 0.4071, 0.8079], ["C", "2i", 0.345, 0.9272, 0.9576], ["C", "2i", 0.3547, 0.901, 0.717], ["C", "2i", 0.4059, 0.8538, 0.8371], ["C", "2i", 0.4411, 0.2743, 0.4523], ["C", "2i", 0.422, 0.8269, 0.5885], ["H", "2i", 0.0583, 0.6965, 0.9058], ["H", "2i", 0.0828, 0.184, 0.8478], ["H", "2i", 0.1156, 0.0561, 0.4503], ["H", "2i", 0.106, 0.7335, 0.272], ["H", "2i", 0.1204, 0.5468, 0.3192], ["H", "2i", 0.1458, 0.9706, 0.2959], ["H", "2i", 0.2087, 0.5034, 0.5151], ["H", "2i", 0.1821, 0.1049, 0.0544], ["H", "2i", 0.1961, 0.0568, 0.6298], ["H", "2i", 0.2874, 0.0966, 0.2839], ["H", "2i", 0.3112, 0.635, 0.2281], ["H", "2i", 0.3454, 0.3187, 0.4053], ["H", "2i", 0.4157, 0.3268, 0.8499], ["H", "2i", 0.3875, 0.8906, 0.0492], ["H", "2i", 0.5076, 0.2412, 0.1627], ["O", "2i", 0.0426, 0.3093, 0.4475], ["O", "2i", 0.0438, 0.1745, 0.283], ["O", "2i", 0.1668, 0.624, 0.1003], ["O", "2i", 0.3259, 0.4147, 0.0948], ["N", "2i", 0.3491, 0.85, 0.4836], ["N", "2i", 0.4393, 0.3067, 0.5803], ["N", "2i", 0.4313, 0.7701, 0.3826]], "relaxed_in": "r²SCAN+rVV10", "starting_structure": "a measured one from the Crystallography Open Database"}, "values": {"mean_charges_e": {"C": 0.29, "H": 0.08, "O": -1.2, "N": -0.54}, "charges_of_unlike_sites_e": {"C1": 1.67, "C2": 0.01, "C3": 0.0, "C4": 0.42, "C5": 0.42, "C6": -0.04, "C7": 0.01, "C8": 0.0, "C9": 1.65, "C10": -0.04, "C11": -0.02, "C12": 0.36, "C13": 0.01, "C14": -0.03, "C15": 0.01, "C16": -0.05, "C17": 0.38, "C18": 0.47, "H1": 0.11, "H2": 0.05, "H3": 0.07, "H4": 0.06, "H5": 0.07, "H6": 0.05, "H7": 0.11, "H8": 0.06, "H9": 0.06, "H10": 0.07, "H11": 0.06, "H12": 0.16, "H13": 0.12, "H14": 0.05, "H15": 0.08, "O1": -1.24, "O2": -1.16, "O3": -1.16, "O4": -1.23, "N1": -0.6, "N2": -0.93, "N3": -0.09}, "mean_basin_volumes_Å3": {"C": 9.6, "H": 6.3, "O": 15.9, "N": 12.4}}, "ground_state": {"method": "r²SCAN+rVV10", "program": "our DFT code", "energy_above_hull_meV_per_atom": 252, "magnetic_order": "none"}, "notes_on_the_results": {"notes": ["The remaining notes are on the crystal's structure and ground state.", "Its volume ends 7% smaller than in the measured structure from which it began. The calculation leaves out thermal and zero-point expansion."]}, "run_times": {"this_property": ["Our DFT code, r²SCAN+rVV10 single point with Bader charges (80 atoms, 64 k-points): 2.2 min on 16 vCPUs (Intel Xeon)."]}}